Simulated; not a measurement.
{"material": "MgGa₂ on AlGaN₂(0001)", "family": "contacts to nitride semiconductors", "design": {"semiconductor": "AlGaN2", "face": "(0001)", "contact": "MgGa2"}, "name": "MgGa₂ on AlGaN₂(0001)", "semiconductor": "AlGaN2", "semiconductor_face": "(0001)", "contact": "MgGa2", "contact_structure": "relaxed from COD 1523559", "contact_space_group": "P6_3/mmc", "spin": "none, so any magnetic order is left out", "terminating_element": null, "segregated_element": null, "method": "Periodic cells of alternating semiconductor and contact, each with two interfaces and its own orientation of the contact, which takes the strain. The learned potential PET-MAD chose each cell's endings and arrangement. Our DFT code then relaxed all but the semiconductor's middle in r²SCAN (PAW, 480 eV). A barrier joins r²SCAN's Fermi level to the bulk's HSE06 band edges through the electrostatic potential in that middle, with spin–orbit coupling in the valence edge. It is the named face's, and the interface energy is the mean of that face's and the opposite one's. The interface energy is against the bulk semiconductor and the strained contact, whose strain energy is the learned potential's, at the chemical potentials given, which are in the middle of any range that is left free, and against the pure element for any added atoms. That with no reservoir has each cell at the potentials that favour it least, of those that the two crystals allow with the difference between the two mixed elements held as given. A relaxation has settled once its forces are under 0.12 eV/Å and the next step promises under 0.03 eV, or once they are under 0.35 eV/Å and two steps have gained under 0.03 eV.", "check_against_measurements": {"summary": "This method failed its comparison with measurements on such contacts. Against published electron barriers of 13 contacts on GaN and AlN, it was 1.16 eV off (root mean square), though studies of n-type and p-type layers differ by more than that among themselves. Within one study, the difference between two contacts was 1.00 eV off, which is worse than the 0.42 eV of predicting none. AlGaN₂, BN, most compounds and interface energies are unchecked. That comparison came before the search was made to favour stoichiometric faces, and a rerun of most of its cases was still worse than predicting none. The calculated gaps of GaN and AlN are 3.15 and 5.61 eV, against a measured 3.43 (Liu et al., MRS Proceedings) and 6.02 (Physical Review B 82, 075208, 2010). So these values are this method's, and aren't known to be a real contact's.", "properties": {}}, "notes": ["across this face the ordered alloy is a stack of pure planes, and each face is tried with only three of its four endings, so which parent compound's layer the contact meets, and a surplus of up to a plane, needn't be a preference", "on this polar face the barrier is rough, as the potential's slope in the semiconductor's middle is followed in a straight line to the face", "every interface is clean and at 0 K; the search lets the outer 3 to 4 Å of each crystal mix, which for a reactive metal can take up most or all of the contact, as that may be only 11 Å thick", "the search is short and can miss the lowest arrangement, and the barriers have no image lowering or band bending", "the k-mesh is shifted to leave out the zone's centre, so states at a band's very edge aren't sampled; a negative barrier means that the Fermi level lies in the band, and its size is rough", "VASP supplied the band edges' small steps from the k-mesh to the true extrema, and the spin–orbit shift", "the two mixed elements' chemical potentials differ as the energies of formation of AlN and GaN do, or as nearly as the contact allows", "in choosing the cells, any more or less N than a stoichiometric face has was priced at whichever end of the semiconductor's range of chemical potentials favours it least", "AlGaN₂ is an ordered crystal, which stands for the alloy with equal parts", "the search could add or remove outer atoms, so the element that meets the contact needn't be the one that usually ends this face"], "electron_barrier_eV": 1.93, "hole_barrier_eV": 2.26, "hse06_band_gap_eV": 4.18, "interface_energy_J_per_m2": 0.94, "interface_energy_with_no_reservoir_J_per_m2": 1.13, "values_are": "means over the cells", "cells_without_a_result": 0, "barrier_standard_error_eV": 0.19, "barrier_standard_error_is": "from the 0.27 eV by which such a contact's cells usually scatter", "chemical_potentials_against_the_elements_eV": {"Al": -2.07, "Ga": -0.11, "N": -1.18, "Mg": -0.22}, "cells": [{"contact_face": "(10-10)", "contact_strains_percent": [3.7, -2.8], "area_angstrom2": 60.0, "formula": "Al28Ga58Mg17N63", "electron_barrier_eV": 1.8, "hole_barrier_eV": 2.38, "interface_energy_J_per_m2": 0.94, "rough_electron_barrier_at_the_opposite_face_eV": 1.07, "k_mesh": [4, 4, 1], "largest_force_eV_per_angstrom": 0.032, "relaxation_settled": true, "thickest_mixed_layer_angstrom": 0.0, "contact_atoms": 41, "contact_atoms_over_3.6_angstrom_from_the_semiconductors": 26, "structure_from_the_learned_potential": {"lattice_angstrom": [[-1.573, 8.172, 0.0], [-6.291, -5.448, 0.0], [-2.406, 0.573, 36.012]], "species": ["Ga", "Ga", "Ga", "Ga", "Ga", "Ga", "Ga", "Ga", "Mg", "Mg", "Mg", "Mg", "Mg", "N", "N", "N", "N", "N", "N", "N", "Ga", "Ga", "Ga", "Ga", "Ga", "Ga", "Ga", "N", "N", "N", "N", "N", "N", "N", "Al", "Al", "Al", "Al", "Al", "Al", "Al", "N", "N", "N", "N", "N", "N", "N", "Ga", "Ga", "Ga", "Ga", "Ga", "Ga", "Ga", "N", "N", "N", "N", "N", "N", "N", "Al", "Al", "Al", "Al", "Al", "Al", "Al", "N", "N", "N", "N", "N", "N", "N", "Ga", "Ga", "Ga", "Ga", "Ga", "Ga", "Ga", "N", "N", "N", "N", "N", "N", "N", "Al", "Al", "Al", "Al", "Al", "Al", "Al", "N", "N", "N", "N", "N", "N", "N", "Ga", "Ga", "Ga", "Ga", "Ga", "Ga", "Ga", "Al", "Al", "N", "N", "N", "N", "N", "N", "N", "Al", "Al", "Al", "Al", "Al", "N", "N", "N", "Ga", "N", "Ga", "N", "Ga", "Ga", "Ga", "N", "Ga", "Mg", "N", "Mg", "Mg", "Ga", "Ga", "Mg", "Ga", "Ga", "Ga", "Ga", "Ga", "Ga", "Mg", "Mg", "Mg", "Mg", "Ga", "Ga", "Ga", "Ga", "Ga", "Ga", "Ga", "Ga", "Mg", "Mg", "Mg", "Mg"], "cartesian_positions_angstrom": [[-3.0, -1.907, -15.191], [-6.387, -4.653, -14.566], [-2.832, 4.456, -14.698], [-6.186, 1.795, -14.099], [-3.774, 2.188, -14.306], [-6.674, -0.612, -14.117], [-5.136, -2.538, -13.949], [-2.411, 0.163, -13.879], [-1.506, 2.68, -12.651], [-1.556, 6.371, -11.947], [-6.289, 3.625, -11.927], [-4.701, 0.888, -11.912], [-3.181, -1.81, -11.963], [-3.136, 5.554, -10.681], [-4.765, 2.687, -10.592], [-7.805, 2.704, -10.607], [-3.261, -0.045, -10.582], [-6.302, 0.066, -10.576], [-1.571, 2.716, -10.588], [-4.634, -2.792, -10.581], [-1.579, 4.525, -9.913], [-3.131, 1.821, -9.889], [-6.3, -3.624, -9.886], [-1.592, -0.811, -9.859], [-4.616, 4.503, -9.842], [-4.806, -0.975, -9.816], [-6.291, 1.82, -9.712], [-1.579, 4.544, -7.944], [-3.146, 1.812, -7.93], [-6.287, -3.634, -7.928], [-1.576, -0.889, -7.918], [-4.688, 4.532, -7.906], [-4.74, -0.926, -7.887], [-6.292, 1.819, -7.818], [-1.574, 2.726, -7.335], [-3.159, 0.001, -7.323], [-3.133, 5.46, -7.321], [-4.711, -2.742, -7.318], [-6.306, -0.014, -7.291], [-4.698, 2.723, -7.29], [-0.011, 0.015, -7.292], [-4.715, -2.731, -5.438], [-6.297, -0.006, -5.42], [-3.151, -0.0, -5.442], [-4.712, 2.725, -5.42], [-0.007, 0.006, -5.421], [-1.574, 2.726, -5.45], [-3.143, 5.455, -5.441], [-6.293, -3.626, -4.752], [-1.579, 4.538, -4.75], [-4.719, -0.912, -4.754], [-6.292, 1.817, -4.752], [-1.578, -0.905, -4.751], [-3.14, 1.814, -4.752], [-4.714, 4.543, -4.751], [-6.291, -3.632, -2.798], [-1.573, 4.54, -2.798], [-4.718, -0.908, -2.798], [-6.291, 1.816, -2.798], [-1.573, -0.908, -2.798], [-3.145, 1.816, -2.798], [-4.718, 4.54, -2.798], [-4.718, -2.724, -2.226], [-6.291, 0.0, -2.226], [-3.145, 0.0, -2.226], [-4.718, 2.724, -2.226], [0.0, 0.0, -2.226], [-1.573, 2.724, -2.226], [-3.145, 5.448, -2.226], [-4.718, -2.724, -0.334], [-6.291, 0.0, -0.334], [-3.145, 0.0, -0.334], [-4.718, 2.724, -0.334], [0.0, 0.0, -0.334], [-1.573, 2.724, -0.334], [-3.145, 5.448, -0.334], [-6.291, -3.632, 0.334], [-1.573, 4.54, 0.334], [-4.718, -0.908, 0.334], [-6.291, 1.816, 0.334], [-1.573, -0.908, 0.334], [-3.145, 1.816, 0.334], [-4.718, 4.54, 0.334], [-6.291, -3.632, 2.3], [-1.573, 4.54, 2.3], [-4.718, -0.908, 2.3], [-6.291, 1.816, 2.3], [-1.573, -0.908, 2.3], [-3.145, 1.816, 2.3], [-4.718, 4.54, 2.3], [-4.718, -2.724, 2.872], [-6.291, 0.0, 2.872], [-3.145, 0.0, 2.872], [-4.718, 2.724, 2.872], [0.0, 0.0, 2.872], [-1.573, 2.724, 2.872], [-3.145, 5.448, 2.872], [-4.718, -2.722, 4.769], [-6.296, 0.002, 4.78], [-3.143, -0.004, 4.768], [-4.72, 2.721, 4.776], [-0.002, -0.0, 4.777], [-1.576, 2.73, 4.769], [-3.14, 5.449, 4.769], [-6.295, -3.626, 5.416], [-1.577, 4.541, 5.442], [-4.718, -0.904, 5.419], [-6.294, 1.816, 5.426], [-1.575, -0.912, 5.426], [-3.14, 1.81, 5.416], [-4.713, 4.544, 5.41], [-1.597, 8.194, 7.925], [-6.285, -0.023, 7.963], [-3.137, 1.805, 7.383], [-4.707, 4.544, 7.376], [-1.577, 4.541, 7.422], [-6.297, -3.623, 7.384], [-4.711, -0.908, 7.396], [-1.576, -0.912, 7.408], [-6.295, 1.82, 7.436], [-4.712, -2.73, 7.918], [-3.144, -0.001, 7.965], [-4.685, 2.738, 7.908], [-1.581, 2.721, 7.987], [-3.153, 5.447, 8.003], [-4.725, -2.742, 9.807], [-3.133, -0.009, 9.897], [-4.67, 2.746, 9.821], [-4.7, -0.957, 10.498], [-1.603, 2.674, 9.866], [-6.307, -3.57, 10.503], [-3.218, 5.467, 9.902], [-6.266, 1.851, 10.189], [-1.563, -0.931, 10.544], [-3.136, 1.805, 10.564], [-7.878, 2.75, 9.875], [-4.75, 4.538, 10.552], [-1.583, 4.541, 10.607], [-6.229, 0.018, 9.885], [-5.799, 0.421, 12.789], [-0.513, 0.723, 13.025], [-5.319, 3.961, 13.034], [-3.334, 1.845, 13.171], [-3.202, -1.246, 13.186], [-5.739, -2.322, 12.851], [-2.126, 6.263, 13.163], [-3.389, 4.618, 14.598], [-6.324, 2.357, 14.835], [-1.488, 2.672, 14.728], [-4.382, 0.413, 15.104], [-4.722, -2.752, 15.551], [-1.371, -0.233, 15.784], [-7.088, -0.297, 15.607], [-3.844, 2.667, 16.641], [-3.785, -0.472, 17.403], [-0.848, 2.262, 17.224], [-3.746, 5.556, 17.106], [-6.827, 3.118, 17.321], [-6.073, -1.099, 18.19], [-2.675, 1.393, 18.814], [-1.513, 6.349, 18.018], [-5.013, 4.104, 18.831], [-6.239, -3.953, 19.895], [-2.22, -1.261, 19.722], [-2.245, 4.069, 19.507], [-5.413, 1.305, 19.442]]}, "structure_relaxed_in_r2scan": {"lattice_angstrom": [[-1.573, 8.172, 0.0], [-6.291, -5.448, 0.0], [-2.233, 0.71, 36.037]], "species": ["Ga", "Ga", "Ga", "Ga", "Ga", "Ga", "Ga", "Ga", "Mg", "Mg", "Mg", "Mg", "Mg", "N", "N", "N", "N", "N", "N", "N", "Ga", "Ga", "Ga", "Ga", "Ga", "Ga", "Ga", "N", "N", "N", "N", "N", "N", "N", "Al", "Al", "Al", "Al", "Al", "Al", "Al", "N", "N", "N", "N", "N", "N", "N", "Ga", "Ga", "Ga", "Ga", "Ga", "Ga", "Ga", "N", "N", "N", "N", "N", "N", "N", "Al", "Al", "Al", "Al", "Al", "Al", "Al", "N", "N", "N", "N", "N", "N", "N", "Ga", "Ga", "Ga", "Ga", "Ga", "Ga", "Ga", "N", "N", "N", "N", "N", "N", "N", "Al", "Al", "Al", "Al", "Al", "Al", "Al", "N", "N", "N", "N", "N", "N", "N", "Ga", "Ga", "Ga", "Ga", "Ga", "Ga", "Ga", "Al", "Al", "N", "N", "N", "N", "N", "N", "N", "Al", "Al", "Al", "Al", "Al", "N", "N", "N", "Ga", "N", "Ga", "N", "Ga", "Ga", "Ga", "N", "Ga", "Mg", "N", "Mg", "Mg", "Ga", "Ga", "Mg", "Ga", "Ga", "Ga", "Ga", "Ga", "Ga", "Mg", "Mg", "Mg", "Mg", "Ga", "Ga", "Ga", "Ga", "Ga", "Ga", "Ga", "Ga", "Mg", "Mg", "Mg", "Mg"], "cartesian_positions_angstrom": [[-3.02, -2.007, -15.187], [-6.355, -4.645, -14.65], [-2.79, 4.419, -14.621], [-6.101, 1.804, -14.153], [-3.668, 2.154, -14.327], [-6.618, -0.574, -14.093], [-5.156, -2.57, -13.898], [-2.332, 0.02, -13.887], [-1.458, 2.673, -12.656], [-1.616, 6.4, -12.032], [-6.27, 3.62, -11.967], [-4.718, 0.874, -11.938], [-3.18, -1.81, -11.976], [-3.138, 5.556, -10.642], [-4.762, 2.691, -10.563], [-7.805, 2.705, -10.597], [-3.264, -0.039, -10.548], [-6.296, 0.065, -10.556], [-1.569, 2.716, -10.578], [-4.627, -2.792, -10.537], [-1.576, 4.535, -9.932], [-3.134, 1.821, -9.895], [-6.293, -3.624, -9.894], [-1.592, -0.809, -9.862], [-4.617, 4.504, -9.832], [-4.805, -0.973, -9.811], [-6.295, 1.818, -9.727], [-1.579, 4.546, -7.936], [-3.146, 1.815, -7.915], [-6.289, -3.633, -7.917], [-1.575, -0.886, -7.905], [-4.687, 4.533, -7.883], [-4.741, -0.924, -7.868], [-6.294, 1.822, -7.813], [-1.574, 2.729, -7.341], [-3.159, 0.004, -7.328], [-3.131, 5.461, -7.325], [-4.712, -2.741, -7.322], [-6.307, -0.012, -7.298], [-4.699, 2.723, -7.295], [-0.011, 0.017, -7.296], [-4.715, -2.731, -5.428], [-6.297, -0.005, -5.413], [-3.149, 0.001, -5.432], [-4.711, 2.724, -5.411], [-0.006, 0.007, -5.413], [-1.572, 2.728, -5.441], [-3.141, 5.455, -5.432], [-6.292, -3.626, -4.756], [-1.578, 4.538, -4.754], [-4.719, -0.912, -4.76], [-6.292, 1.817, -4.757], [-1.577, -0.905, -4.756], [-3.139, 1.814, -4.757], [-4.713, 4.542, -4.757], [-6.291, -3.632, -2.798], [-1.573, 4.54, -2.798], [-4.718, -0.908, -2.798], [-6.291, 1.816, -2.798], [-1.573, -0.908, -2.798], [-3.145, 1.816, -2.798], [-4.718, 4.54, -2.798], [-4.718, -2.724, -2.226], [-6.291, 0.0, -2.226], [-3.145, 0.0, -2.226], [-4.718, 2.724, -2.226], [0.0, 0.0, -2.226], [-1.573, 2.724, -2.226], [-3.145, 5.448, -2.226], [-4.718, -2.724, -0.334], [-6.291, 0.0, -0.334], [-3.145, 0.0, -0.334], [-4.718, 2.724, -0.334], [0.0, 0.0, -0.334], [-1.573, 2.724, -0.334], [-3.145, 5.448, -0.334], [-6.291, -3.632, 0.334], [-1.573, 4.54, 0.334], [-4.718, -0.908, 0.334], [-6.291, 1.816, 0.334], [-1.573, -0.908, 0.334], [-3.145, 1.816, 0.334], [-4.718, 4.54, 0.334], [-6.291, -3.632, 2.3], [-1.573, 4.54, 2.3], [-4.718, -0.908, 2.3], [-6.291, 1.816, 2.3], [-1.573, -0.908, 2.3], [-3.145, 1.816, 2.3], [-4.718, 4.54, 2.3], [-4.718, -2.724, 2.872], [-6.291, 0.0, 2.872], [-3.145, 0.0, 2.872], [-4.718, 2.724, 2.872], [0.0, 0.0, 2.872], [-1.573, 2.724, 2.872], [-3.145, 5.448, 2.872], [-4.723, -2.722, 4.76], [-6.298, 0.001, 4.768], [-3.146, -0.003, 4.76], [-4.724, 2.721, 4.764], [-0.006, -0.001, 4.765], [-1.58, 2.729, 4.761], [-3.145, 5.45, 4.761], [-6.3, -3.628, 5.422], [-1.581, 4.541, 5.445], [-4.721, -0.905, 5.426], [-6.299, 1.817, 5.432], [-1.579, -0.912, 5.436], [-3.146, 1.812, 5.426], [-4.718, 4.543, 5.418], [-1.602, 8.192, 7.952], [-6.294, -0.014, 7.968], [-3.152, 1.806, 7.379], [-4.72, 4.544, 7.366], [-1.587, 4.543, 7.409], [-6.306, -3.627, 7.375], [-4.721, -0.908, 7.384], [-1.583, -0.908, 7.398], [-6.305, 1.822, 7.409], [-4.724, -2.732, 7.937], [-3.152, -0.002, 7.982], [-4.704, 2.738, 7.931], [-1.59, 2.721, 7.993], [-3.168, 5.449, 8.013], [-4.741, -2.744, 9.806], [-3.141, -0.011, 9.89], [-4.696, 2.745, 9.821], [-4.711, -0.958, 10.516], [-1.611, 2.677, 9.854], [-6.319, -3.561, 10.548], [-3.233, 5.467, 9.891], [-6.28, 1.841, 10.266], [-1.569, -0.937, 10.575], [-3.15, 1.81, 10.572], [-7.881, 2.746, 9.878], [-4.765, 4.538, 10.586], [-1.6, 4.545, 10.602], [-6.24, 0.014, 9.866], [-5.738, 0.396, 12.812], [-0.564, 0.755, 13.031], [-5.237, 4.078, 13.065], [-3.397, 1.943, 13.109], [-3.13, -1.283, 13.176], [-5.733, -2.319, 12.926], [-2.023, 6.317, 13.263], [-3.338, 4.68, 14.688], [-6.23, 2.402, 14.774], [-1.556, 2.638, 14.726], [-4.183, 0.397, 15.048], [-4.631, -2.76, 15.575], [-1.29, -0.372, 15.776], [-6.933, -0.34, 15.624], [-3.857, 2.661, 16.636], [-3.721, -0.438, 17.404], [-0.802, 2.201, 17.158], [-3.768, 5.502, 17.234], [-6.794, 3.022, 17.366], [-5.986, -1.235, 18.2], [-2.661, 1.449, 18.811], [-1.457, 6.257, 17.991], [-4.938, 3.983, 18.937], [-6.116, -3.81, 19.86], [-2.044, -1.162, 19.736], [-2.189, 4.087, 19.584], [-5.43, 1.22, 19.46]]}}, {"contact_face": "(0001)", "contact_strains_percent": [-2.8, -2.8], "area_angstrom2": 60.0, "formula": "Al28Ga65Mg22N63", "electron_barrier_eV": 2.05, "hole_barrier_eV": 2.13, "interface_energy_J_per_m2": 0.94, "rough_electron_barrier_at_the_opposite_face_eV": 1.08, "k_mesh": [4, 4, 1], "largest_force_eV_per_angstrom": 0.084, "relaxation_settled": true, "thickest_mixed_layer_angstrom": 0.3, "contact_atoms": 54, "contact_atoms_over_3.6_angstrom_from_the_semiconductors": 37, "structure_from_the_learned_potential": {"lattice_angstrom": [[-1.573, 8.172, 0.0], [-6.291, -5.448, 0.0], [1.158, -2.423, 39.384]], "species": ["Ga", "Ga", "Ga", "Ga", "Ga", "Ga", "Ga", "Ga", "Mg", "Mg", "Mg", "Mg", "Mg", "N", "N", "N", "N", "N", "N", "N", "Ga", "Ga", "Ga", "Ga", "Ga", "Ga", "Ga", "N", "N", "N", "N", "N", "N", "N", "Al", "Al", "Al", "Al", "Al", "Al", "Al", "N", "N", "N", "N", "N", "N", "N", "Ga", "Ga", "Ga", "Ga", "Ga", "Ga", "Ga", "N", "N", "N", "N", "N", "N", "N", "Al", "Al", "Al", "Al", "Al", "Al", "Al", "N", "N", "N", "N", "N", "N", "N", "Ga", "Ga", "Ga", "Ga", "Ga", "Ga", "Ga", "N", "N", "N", "N", "N", "N", "N", "Al", "Al", "Al", "Al", "Al", "Al", "Al", "N", "N", "N", "N", "N", "N", "N", "Ga", "Ga", "Ga", "Ga", "Ga", "Ga", "Ga", "Al", "Al", "N", "N", "N", "N", "N", "N", "N", "Al", "Al", "Al", "Al", "Al", "Mg", "N", "N", "N", "N", "Ga", "Ga", "Ga", "N", "Ga", "Ga", "Mg", "N", "N", "Mg", "Mg", "Mg", "Ga", "Ga", "Ga", "Ga", "Ga", "Ga", "Ga", "Ga", "Mg", "Mg", "Mg", "Mg", "Ga", "Ga", "Ga", "Ga", "Ga", "Ga", "Ga", "Ga", "Mg", "Mg", "Mg", "Mg", "Ga", "Ga", "Ga", "Ga", "Ga", "Ga", "Ga", "Ga", "Mg", "Mg", "Mg", "Mg"], "cartesian_positions_angstrom": [[-4.699, 0.903, -14.86], [-3.882, -3.262, -14.699], [-0.99, -0.427, -14.629], [-1.541, 3.778, -14.336], [-6.296, -3.62, -14.101], [-7.027, 0.67, -13.956], [-3.901, 3.079, -13.952], [-3.344, -0.942, -13.966], [-3.158, 5.476, -12.61], [-6.309, -1.816, -11.911], [-6.272, 3.644, -11.96], [-1.563, 0.89, -11.944], [-4.732, 0.907, -11.958], [-0.015, 0.058, -10.606], [-1.515, 2.703, -10.592], [-4.764, -2.768, -10.608], [-6.202, -0.077, -10.607], [-3.128, 0.116, -10.622], [-4.83, 2.682, -10.615], [-3.149, 5.451, -10.566], [-4.709, 4.541, -9.888], [-1.578, -0.917, -9.884], [-1.585, 4.549, -9.883], [-4.615, -0.948, -9.844], [-3.161, 1.923, -9.846], [-6.379, 1.748, -9.845], [-6.289, -3.637, -9.722], [-4.722, 4.533, -7.93], [-1.566, 4.54, -7.926], [-1.577, -0.902, -7.928], [-4.693, -0.918, -7.908], [-3.15, 1.84, -7.91], [-6.311, 1.801, -7.909], [-6.288, -3.633, -7.826], [-3.146, 5.447, -7.334], [-3.137, 0.013, -7.319], [-6.284, -0.013, -7.322], [-4.733, 2.724, -7.321], [-1.581, 2.739, -7.293], [-4.699, -2.725, -7.291], [-1.582, 8.156, -7.29], [-4.713, -2.723, -5.421], [-6.289, -0.006, -5.441], [-3.143, 0.006, -5.439], [-4.726, 2.725, -5.44], [-0.004, -0.006, -5.421], [-1.578, 2.73, -5.422], [-3.147, 5.449, -5.45], [-6.292, -3.631, -4.752], [-1.574, 4.546, -4.753], [-4.715, -0.904, -4.753], [-6.291, 1.811, -4.753], [-1.578, -0.911, -4.752], [-3.151, 1.82, -4.753], [-4.714, 4.539, -4.752], [-6.291, -3.632, -2.798], [-1.573, 4.54, -2.798], [-4.718, -0.908, -2.798], [-6.291, 1.816, -2.798], [-1.573, -0.908, -2.798], [-3.145, 1.816, -2.798], [-4.718, 4.54, -2.798], [-4.718, -2.724, -2.226], [-6.291, 0.0, -2.226], [-3.145, 0.0, -2.226], [-4.718, 2.724, -2.226], [0.0, 0.0, -2.226], [-1.573, 2.724, -2.226], [-3.145, 5.448, -2.226], [-4.718, -2.724, -0.334], [-6.291, 0.0, -0.334], [-3.145, 0.0, -0.334], [-4.718, 2.724, -0.334], [0.0, 0.0, -0.334], [-1.573, 2.724, -0.334], [-3.145, 5.448, -0.334], [-6.291, -3.632, 0.334], [-1.573, 4.54, 0.334], [-4.718, -0.908, 0.334], [-6.291, 1.816, 0.334], [-1.573, -0.908, 0.334], [-3.145, 1.816, 0.334], [-4.718, 4.54, 0.334], [-6.291, -3.632, 2.3], [-1.573, 4.54, 2.3], [-4.718, -0.908, 2.3], [-6.291, 1.816, 2.3], [-1.573, -0.908, 2.3], [-3.145, 1.816, 2.3], [-4.718, 4.54, 2.3], [-4.718, -2.724, 2.872], [-6.291, 0.0, 2.872], [-3.145, 0.0, 2.872], [-4.718, 2.724, 2.872], [0.0, 0.0, 2.872], [-1.573, 2.724, 2.872], [-3.145, 5.448, 2.872], [-4.706, -2.728, 4.776], [-6.27, 0.007, 4.759], [-3.158, -0.018, 4.767], [-4.737, 2.742, 4.764], [-0.001, -0.012, 4.775], [-1.567, 2.723, 4.915], [-3.159, 5.464, 4.759], [-6.22, -3.674, 5.407], [-1.572, 4.632, 5.376], [-4.727, -0.922, 5.445], [-6.289, 1.812, 5.429], [-1.582, -0.902, 5.437], [-3.22, 1.779, 5.368], [-4.705, 4.549, 5.444], [-1.584, 2.742, 7.317], [-6.292, -0.001, 7.991], [-1.581, -0.922, 7.381], [-6.285, 1.802, 7.378], [-4.715, 4.544, 7.409], [-6.285, -3.631, 7.506], [-3.169, 1.818, 7.38], [-4.725, -0.915, 7.408], [-1.575, 4.57, 7.372], [-4.747, 2.734, 7.955], [-1.576, 8.09, 8.016], [-4.667, -2.699, 8.037], [-3.141, -0.011, 7.958], [-3.144, 5.451, 8.02], [-6.44, -3.597, 10.013], [-1.558, 8.1, 9.849], [-3.146, 5.414, 9.881], [-4.742, 2.741, 9.854], [-3.175, 0.068, 9.811], [-4.701, -0.829, 10.554], [-3.17, 1.842, 10.32], [-1.601, 4.699, 10.68], [-4.663, -2.686, 9.981], [-6.328, 1.859, 10.574], [-4.649, 4.525, 10.563], [-1.604, -0.874, 10.674], [-6.316, 0.004, 9.881], [-1.671, 2.79, 10.863], [-4.899, -2.846, 12.443], [-1.855, 2.761, 12.876], [-5.035, 0.072, 12.998], [-4.072, 4.497, 13.312], [-6.338, 2.464, 13.168], [-2.294, 0.054, 13.452], [-1.665, 5.677, 13.364], [-6.19, -1.81, 14.653], [-0.242, 1.08, 14.494], [-3.576, -1.692, 14.746], [-4.001, 2.082, 14.524], [-4.146, -4.106, 15.863], [-1.284, -0.979, 15.991], [-6.223, 0.802, 15.672], [-2.439, 4.079, 15.704], [-3.617, -1.598, 17.401], [-0.369, 1.275, 17.317], [-4.135, 2.217, 17.202], [-1.492, 5.556, 17.833], [-3.831, 4.57, 18.297], [-6.532, 2.304, 18.269], [-2.626, 0.587, 18.238], [-6.147, -1.72, 17.272], [-4.774, -3.309, 19.422], [-1.217, -1.223, 19.76], [-5.189, 0.082, 19.373], [-1.736, 3.066, 19.427], [-3.767, 4.607, 20.997], [-6.602, 2.132, 21.012], [-2.762, 0.737, 20.926], [-5.994, -1.776, 21.326], [-3.526, -1.542, 21.766], [-0.366, 1.278, 21.444], [-4.303, 2.396, 21.93], [-1.464, 5.381, 21.794], [-4.48, -3.87, 23.268], [-1.114, -0.716, 23.333], [-5.334, 0.241, 23.326], [-1.848, 2.931, 23.24]]}, "structure_relaxed_in_r2scan": {"lattice_angstrom": [[-1.573, 8.172, 0.0], [-6.291, -5.448, 0.0], [1.253, -2.253, 39.379]], "species": ["Ga", "Ga", "Ga", "Ga", "Ga", "Ga", "Ga", "Ga", "Mg", "Mg", "Mg", "Mg", "Mg", "N", "N", "N", "N", "N", "N", "N", "Ga", "Ga", "Ga", "Ga", "Ga", "Ga", "Ga", "N", "N", "N", "N", "N", "N", "N", "Al", "Al", "Al", "Al", "Al", "Al", "Al", "N", "N", "N", "N", "N", "N", "N", "Ga", "Ga", "Ga", "Ga", "Ga", "Ga", "Ga", "N", "N", "N", "N", "N", "N", "N", "Al", "Al", "Al", "Al", "Al", "Al", "Al", "N", "N", "N", "N", "N", "N", "N", "Ga", "Ga", "Ga", "Ga", "Ga", "Ga", "Ga", "N", "N", "N", "N", "N", "N", "N", "Al", "Al", "Al", "Al", "Al", "Al", "Al", "N", "N", "N", "N", "N", "N", "N", "Ga", "Ga", "Ga", "Ga", "Ga", "Ga", "Ga", "Al", "Al", "N", "N", "N", "N", "N", "N", "N", "Al", "Al", "Al", "Al", "Al", "Mg", "N", "N", "N", "N", "Ga", "Ga", "Ga", "N", "Ga", "Ga", "Mg", "N", "N", "Mg", "Mg", "Mg", "Ga", "Ga", "Ga", "Ga", "Ga", "Ga", "Ga", "Ga", "Mg", "Mg", "Mg", "Mg", "Ga", "Ga", "Ga", "Ga", "Ga", "Ga", "Ga", "Ga", "Mg", "Mg", "Mg", "Mg", "Ga", "Ga", "Ga", "Ga", "Ga", "Ga", "Ga", "Ga", "Mg", "Mg", "Mg", "Mg"], "cartesian_positions_angstrom": [[-4.72, 0.925, -14.909], [-3.875, -3.204, -14.743], [-0.917, -0.421, -14.573], [-1.583, 3.742, -14.453], [-6.286, -3.634, -14.092], [-7.024, 0.548, -13.962], [-3.948, 3.05, -13.959], [-3.326, -0.937, -13.998], [-3.17, 5.437, -12.622], [-6.278, -1.819, -11.971], [-6.294, 3.629, -11.996], [-1.554, 0.918, -11.977], [-4.73, 0.919, -11.99], [-0.012, 0.057, -10.573], [-1.517, 2.706, -10.572], [-4.757, -2.761, -10.578], [-6.194, -0.076, -10.578], [-3.125, 0.123, -10.6], [-4.834, 2.682, -10.583], [-3.15, 5.448, -10.555], [-4.713, 4.537, -9.897], [-1.58, -0.912, -9.903], [-1.575, 4.549, -9.903], [-4.612, -0.943, -9.846], [-3.163, 1.924, -9.849], [-6.376, 1.748, -9.844], [-6.288, -3.631, -9.734], [-4.722, 4.533, -7.919], [-1.566, 4.541, -7.921], [-1.578, -0.901, -7.922], [-4.691, -0.917, -7.893], [-3.151, 1.841, -7.895], [-6.311, 1.8, -7.891], [-6.29, -3.631, -7.819], [-3.146, 5.448, -7.342], [-3.135, 0.014, -7.324], [-6.284, -0.015, -7.327], [-4.734, 2.725, -7.325], [-1.581, 2.741, -7.301], [-4.699, -2.725, -7.297], [-1.584, 8.158, -7.299], [-4.711, -2.724, -5.414], [-6.287, -0.007, -5.433], [-3.141, 0.006, -5.431], [-4.725, 2.724, -5.431], [-0.003, -0.006, -5.415], [-1.576, 2.73, -5.416], [-3.145, 5.448, -5.443], [-6.291, -3.632, -4.756], [-1.573, 4.546, -4.756], [-4.713, -0.906, -4.756], [-6.291, 1.81, -4.756], [-1.577, -0.912, -4.755], [-3.149, 1.82, -4.756], [-4.713, 4.538, -4.755], [-6.291, -3.632, -2.798], [-1.573, 4.54, -2.798], [-4.718, -0.908, -2.798], [-6.291, 1.816, -2.798], [-1.573, -0.908, -2.798], [-3.145, 1.816, -2.798], [-4.718, 4.54, -2.798], [-4.718, -2.724, -2.226], [-6.291, 0.0, -2.226], [-3.145, 0.0, -2.226], [-4.718, 2.724, -2.226], [0.0, 0.0, -2.226], [-1.573, 2.724, -2.226], [-3.145, 5.448, -2.226], [-4.718, -2.724, -0.334], [-6.291, 0.0, -0.334], [-3.145, 0.0, -0.334], [-4.718, 2.724, -0.334], [0.0, 0.0, -0.334], [-1.573, 2.724, -0.334], [-3.145, 5.448, -0.334], [-6.291, -3.632, 0.334], [-1.573, 4.54, 0.334], [-4.718, -0.908, 0.334], [-6.291, 1.816, 0.334], [-1.573, -0.908, 0.334], [-3.145, 1.816, 0.334], [-4.718, 4.54, 0.334], [-6.291, -3.632, 2.3], [-1.573, 4.54, 2.3], [-4.718, -0.908, 2.3], [-6.291, 1.816, 2.3], [-1.573, -0.908, 2.3], [-3.145, 1.816, 2.3], [-4.718, 4.54, 2.3], [-4.718, -2.724, 2.872], [-6.291, 0.0, 2.872], [-3.145, 0.0, 2.872], [-4.718, 2.724, 2.872], [0.0, 0.0, 2.872], [-1.573, 2.724, 2.872], [-3.145, 5.448, 2.872], [-4.726, -2.735, 4.766], [-6.294, -0.004, 4.757], [-3.151, 0.001, 4.763], [-4.713, 2.724, 4.76], [0.0, 0.009, 4.766], [-1.566, 2.72, 4.77], [-3.146, 5.441, 4.755], [-6.293, -3.632, 5.466], [-1.575, 4.538, 5.429], [-4.724, -0.919, 5.423], [-6.289, 1.815, 5.415], [-1.572, -0.915, 5.416], [-3.142, 1.82, 5.43], [-4.719, 4.541, 5.43], [-1.587, 2.761, 7.992], [-6.284, 0.003, 7.952], [-1.579, -0.927, 7.353], [-6.28, 1.808, 7.358], [-4.719, 4.536, 7.385], [-6.298, -3.634, 7.465], [-3.144, 1.828, 7.4], [-4.725, -0.927, 7.374], [-1.57, 4.548, 7.383], [-4.737, 2.729, 7.95], [-1.579, 8.111, 7.986], [-4.688, -2.725, 8.007], [-3.145, -0.021, 7.922], [-3.145, 5.447, 7.991], [-6.309, -3.715, 10.237], [-1.558, 8.038, 9.818], [-3.144, 5.407, 9.846], [-4.738, 2.721, 9.867], [-3.191, -0.002, 9.768], [-4.707, -0.889, 10.505], [-3.173, 1.766, 10.277], [-1.563, 4.664, 10.563], [-4.629, -2.729, 9.927], [-6.315, 1.831, 10.533], [-4.622, 4.512, 10.561], [-1.616, -0.91, 10.619], [-6.275, 0.01, 9.832], [-1.641, 2.804, 9.95], [-4.805, -2.735, 12.516], [-1.818, 2.89, 12.707], [-5.076, 0.153, 12.9], [-4.033, 4.577, 13.283], [-6.376, 2.48, 13.124], [-2.379, 0.314, 13.362], [-1.638, 5.618, 13.221], [-6.239, -1.734, 14.61], [-0.242, 1.186, 14.325], [-3.612, -1.465, 14.68], [-4.014, 2.236, 14.425], [-4.151, -3.947, 15.764], [-1.268, -0.82, 15.886], [-6.203, 0.932, 15.574], [-2.433, 4.216, 15.62], [-3.615, -1.395, 17.327], [-0.326, 1.397, 17.28], [-4.107, 2.463, 17.186], [-1.423, 5.714, 17.704], [-3.762, 4.807, 18.19], [-6.495, 2.415, 18.209], [-2.63, 0.743, 18.124], [-6.131, -1.618, 17.263], [-4.69, -3.198, 19.375], [-1.11, -1.002, 19.68], [-5.166, 0.213, 19.357], [-1.718, 3.227, 19.401], [-3.63, 4.884, 20.954], [-6.478, 2.327, 20.957], [-2.695, 0.9, 20.878], [-5.918, -1.677, 21.26], [-3.466, -1.329, 21.682], [-0.295, 1.423, 21.483], [-4.153, 2.674, 21.817], [-1.265, 5.583, 21.632], [-4.379, -3.677, 23.206], [-1.002, -0.648, 23.264], [-5.23, 0.492, 23.249], [-1.737, 3.197, 23.213]]}}], "notes_on_the_results": {"notes": ["the search could add or remove atoms at the chemical potentials given, as if from a reservoir, and the interface energy includes what that gained; had the two crystals been their only source, with pure elements left over or the alloy's proportions shifted, the same cells would give 1.13 J/m², or less if those elements reacted in turn"]}, "run_times": ["structure search with the learned potential PET-MAD, 2 runs (166 to 178 atoms): 609 to 654 s each on 16 vCPUs (Intel Xeon).", "r²SCAN relaxation in our DFT code, 2 runs (166 to 178 atoms): 210 to 661 s each on 16 vCPUs (Intel Xeon).", "r²SCAN single point in our DFT code (166 atoms): 1,457 s on 16 vCPUs (Intel Xeon).", "r²SCAN single point in our DFT code (178 atoms): 199 s on 16 vCPUs (Intel Xeon)."]}